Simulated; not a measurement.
{"material": "amorphous Y₀.₈Si₀.₂O₁.₆ on GaN", "family": "amorphous insulators on GaN and silicon carbide", "design": {"channel": "GaN", "host": "Y", "guest": "Si", "share": 0.2, "nitrogen": 0}, "what": "one cell of amorphous Y₀.₈Si₀.₂O₁.₆", "formula": "Y32O64Si8", "method": "Quenched from the melt with the learned potential PET-MAD, which also gave the vibrations, and relaxed with its cell in r²SCAN (our DFT code). The gap with vibrations is from one snapshot, so its difference from the gap at rest is noisy. A gap is at Γ. It passes over one filled level for every 20 anions, and up to as many empty ones that are spread over fewer than ten atoms. The optical permittivity is from r²SCAN in VASP.", "check_against_measurements": {"summary": "Barriers for holes were compared with 18 photoemission values from three groups, mostly of simple oxides on GaN. A change of insulator within one group's values was 0.63 eV off, against 1.03 eV for predicting no change, but among the metal oxides alone it was hardly better than predicting no change. Barriers for electrons failed the same check (1.6 eV off, no better than no change), and oxynitrides, the interface's own dipole and the other properties are unchecked.", "properties": {"barrier for holes": {"bar": "missed, with an error in a change of 0.63 eV, where 0.5 was allowed and predicting no change gives 1.03", "least_change_taken_as_resolved": "0.65 eV"}}, "failed": {"barrier for electrons": "an error in a change of 1.63 eV, against a bar of 0.50 and 1.60 for predicting no change"}}, "known_limit": "Against 12 measured cases on GaN and SiC, ten of this method's conduction edges were within about 0.8 eV, as often high as low. MgO's was about 3 eV too low, and that of an oxide of Al and Ti 1.5 eV too high. So a change in the barrier for electrons between insulators was no better than predicting none.", "caveats": ["By our own rule, a cell is partly crystallised if its cations' strongest Bragg peak is over half a perfect crystal's. Glassy ones have 0.15 to 0.4 of it, and some lie between.", "The hybrid's gaps of these glasses can miss those of real films by about 2 eV either way. Silica's is 9.9 eV against a measured 8.9 (Afanas'ev and Stesmans, 2000), and MgO's barriers on GaN are 2.3 eV for holes and 0.1 for electrons, against a measured 1.2 and 2.8 (Supardan and colleagues, 2019)."], "quench_ps": 13.8, "partly_crystallised": false, "density_g_cm3": 4.629, "optical_permittivity_zz": 3.492, "gap_ev": {"r2scan": 4.348, "hse06": 5.364, "dielectric_dependent_pbe0": 6.437, "dielectric_dependent_pbe0_with_vibrations": 6.281}, "cations": {"Si": {"anions_around": 4.0, "median_bond_angstrom": 1.633}, "Y": {"anions_around": 6.531, "median_bond_angstrom": 2.312}}, "largest_force_left_ev_angstrom": 0.018, "structure_from_learned_potential": {"lattice_angstrom": [[11.394, 0.0, 0.0], [0.0, 11.394, 0.0], [0.0, 0.0, 11.394]], "sites_fractional": [["O", 0.2108, 0.9716, 0.7495], ["O", 0.2916, 0.5149, 0.1974], ["Y", 0.3227, 0.4423, 0.7264], ["O", 0.53, 0.0716, 0.174], ["Si", 0.2157, 0.8787, 0.2659], ["Y", 0.6125, 0.9365, 0.7317], ["O", 0.1678, 0.4013, 0.8176], ["O", 0.4339, 0.8891, 0.8361], ["Y", 0.0524, 0.9637, 0.869], ["O", 0.5363, 0.2407, 0.5401], ["O", 0.9024, 0.6728, 0.1705], ["Y", 0.7112, 0.273, 0.4267], ["Y", 0.6801, 0.1469, 0.9981], ["O", 0.0891, 0.1425, 0.5117], ["O", 0.5096, 0.4989, 0.1101], ["Y", 0.8486, 0.7529, 0.7229], ["Y", 0.0472, 0.7328, 0.0636], ["O", 0.9645, 0.9077, 0.7163], ["Y", 0.469, 0.9535, 0.0117], ["O", 0.5576, 0.0819, 0.8614], ["Y", 0.7509, 0.5559, 0.2472], ["Y", 0.1039, 0.9582, 0.5813], ["Si", 0.5412, 0.1329, 0.2996], ["Si", 0.5998, 0.4277, 0.028], ["O", 0.6655, 0.7074, 0.1664], ["Y", 0.7968, 0.9878, 0.4908], ["O", 0.6857, 0.7771, 0.8361], ["O", 0.4355, 0.0913, 0.3914], ["Y", 0.6466, 0.6855, 0.501], ["O", 0.0215, 0.3633, 0.465], ["O", 0.4087, 0.2758, 0.7731], ["Y", 0.9407, 0.7598, 0.3467], ["O", 0.5439, 0.2756, 0.2975], ["Si", 0.1799, 0.4726, 0.1153], ["O", 0.2848, 0.1699, 0.1944], ["O", 0.2292, 0.3529, 0.0553], ["Y", 0.4543, 0.6541, 0.2243], ["Si", 0.4491, 0.1275, 0.5334], ["O", 0.8712, 0.177, 0.4836], ["O", 0.0995, 0.0947, 0.058], ["O", 0.7364, 0.6, 0.6606], ["Si", 0.9983, 0.225, 0.4383], ["Y", 0.3665, 0.0891, 0.7784], ["O", 0.3127, 0.3393, 0.3716], ["Y", 0.878, 0.4897, 0.5679], ["O", 0.5511, 0.2936, 0.0359], ["O", 0.1389, 0.5696, 0.022], ["Y", 0.1011, 0.2675, 0.9241], ["O", 0.8375, 0.1619, 0.1133], ["O", 0.1302, 0.7699, 0.888], ["O", 0.0092, 0.1446, 0.8126], ["O", 0.3159, 0.1558, 0.5698], ["Y", 0.5555, 0.6261, 0.7659], ["Y", 0.8191, 0.4499, 0.8929], ["O", 0.7358, 0.4378, 0.0782], ["O", 0.9348, 0.8908, 0.0182], ["O", 0.2878, 0.7604, 0.2843], ["O", 0.6122, 0.4724, 0.8898], ["O", 0.2016, 0.7691, 0.5968], ["Y", 0.2396, 0.158, 0.3857], ["O", 0.1969, 0.5321, 0.5967], ["O", 0.492, 0.7409, 0.6221], ["O", 0.896, 0.6429, 0.9019], ["Y", 0.6263, 0.8883, 0.233], ["Y", 0.59, 0.3054, 0.7288], ["O", 0.9638, 0.8996, 0.474], ["O", 0.365, 0.6074, 0.8092], ["O", 0.6589, 0.0846, 0.3663], ["O", 0.8143, 0.3817, 0.3157], ["O", 0.7482, 0.3487, 0.5964], ["Y", 0.187, 0.4863, 0.3793], ["O", 0.4831, 0.0187, 0.6156], ["Y", 0.9373, 0.0156, 0.1721], ["Si", 0.1221, 0.6505, 0.5719], ["O", 0.0812, 0.6462, 0.4359], ["Y", 0.8662, 0.2114, 0.7047], ["O", 0.3613, 0.5866, 0.4224], ["Y", 0.4685, 0.4306, 0.4549], ["O", 0.2642, 0.9509, 0.1491], ["O", 0.9318, 0.4233, 0.7423], ["O", 0.0807, 0.4451, 0.2157], ["Y", 0.0663, 0.5561, 0.834], ["O", 0.2236, 0.951, 0.3905], ["O", 0.968, 0.3795, 0.9921], ["Y", 0.9244, 0.3237, 0.1741], ["O", 0.5335, 0.7876, 0.373], ["O", 0.4695, 0.8139, 0.1266], ["O", 0.6748, 0.9449, 0.0436], ["O", 0.8188, 0.6302, 0.4211], ["Y", 0.2897, 0.7833, 0.7831], ["O", 0.5055, 0.4686, 0.6434], ["O", 0.595, 0.5355, 0.3658], ["Si", 0.2374, 0.082, 0.0942], ["O", 0.7388, 0.0756, 0.6609], ["O", 0.0053, 0.6442, 0.6554], ["Y", 0.3928, 0.3355, 0.1629], ["O", 0.7277, 0.8405, 0.5877], ["O", 0.0787, 0.8537, 0.2266], ["O", 0.0211, 0.1889, 0.2997], ["Y", 0.7681, 0.7748, 0.0158], ["O", 0.7471, 0.266, 0.8496], ["O", 0.8167, 0.9102, 0.2869], ["Y", 0.369, 0.7718, 0.4718], ["O", 0.3123, 0.0889, 0.9732]]}, "structure_after_r2scan": {"lattice_angstrom": [[11.654, -0.282, -0.107], [-0.282, 11.219, 0.098], [-0.107, 0.098, 11.24]], "sites_fractional": [["O", 0.204, 0.9744, 0.7526], ["O", 0.302, 0.5234, 0.1921], ["Y", 0.3249, 0.4445, 0.7473], ["O", 0.5363, 0.0717, 0.1662], ["Si", 0.2156, 0.8664, 0.2634], ["Y", 0.609, 0.9336, 0.7188], ["O", 0.1625, 0.387, 0.8148], ["O", 0.4256, 0.8875, 0.8296], ["Y", 0.05, 0.9635, 0.8647], ["O", 0.5293, 0.2277, 0.5446], ["O", 0.8886, 0.6604, 0.1689], ["Y", 0.7092, 0.2631, 0.4376], ["Y", 0.6817, 0.1495, 0.0016], ["O", 0.0949, 0.1527, 0.5059], ["O", 0.5288, 0.4964, 0.1226], ["Y", 0.8486, 0.757, 0.7263], ["Y", 0.0304, 0.7159, 0.0509], ["O", 0.9589, 0.9232, 0.7026], ["Y", 0.4732, 0.9517, 0.0043], ["O", 0.5604, 0.088, 0.8471], ["Y", 0.7336, 0.5518, 0.2504], ["Y", 0.1106, 0.9667, 0.5762], ["Si", 0.5419, 0.1298, 0.2949], ["Si", 0.6059, 0.423, 0.0341], ["O", 0.6628, 0.7125, 0.173], ["Y", 0.814, 0.9858, 0.491], ["O", 0.6856, 0.7817, 0.8368], ["O", 0.4325, 0.0841, 0.3793], ["Y", 0.6464, 0.6829, 0.505], ["O", 0.0351, 0.3765, 0.4596], ["O", 0.4022, 0.2734, 0.7756], ["Y", 0.9424, 0.7551, 0.3423], ["O", 0.5477, 0.2742, 0.2993], ["Si", 0.1904, 0.4811, 0.1073], ["O", 0.2922, 0.1637, 0.1864], ["O", 0.2325, 0.357, 0.055], ["Y", 0.4595, 0.6578, 0.2267], ["Si", 0.443, 0.1107, 0.5241], ["O", 0.8803, 0.1874, 0.4885], ["O", 0.1104, 0.084, 0.0524], ["O", 0.7391, 0.5983, 0.6655], ["Si", 0.0049, 0.236, 0.4361], ["Y", 0.3632, 0.0826, 0.7739], ["O", 0.3139, 0.3414, 0.3616], ["Y", 0.8705, 0.4945, 0.5592], ["O", 0.5482, 0.2893, 0.0349], ["O", 0.1518, 0.5759, 0.0081], ["Y", 0.0892, 0.2662, 0.9372], ["O", 0.847, 0.1695, 0.1081], ["O", 0.117, 0.7693, 0.8778], ["O", 0.9932, 0.1454, 0.8248], ["O", 0.3137, 0.1366, 0.5602], ["Y", 0.5592, 0.6262, 0.7751], ["Y", 0.8164, 0.4551, 0.8884], ["O", 0.7411, 0.4272, 0.0829], ["O", 0.9326, 0.8889, 0.0167], ["O", 0.2941, 0.7575, 0.2995], ["O", 0.6185, 0.475, 0.8971], ["O", 0.2017, 0.7879, 0.5901], ["Y", 0.2368, 0.1572, 0.3748], ["O", 0.1908, 0.5758, 0.6643], ["O", 0.5063, 0.7418, 0.6269], ["O", 0.8942, 0.6453, 0.9023], ["Y", 0.6319, 0.8946, 0.2357], ["Y", 0.5842, 0.2953, 0.7361], ["O", 0.9724, 0.8979, 0.4654], ["O", 0.3803, 0.6095, 0.8306], ["O", 0.6555, 0.0769, 0.3643], ["O", 0.8124, 0.3868, 0.3311], ["O", 0.7385, 0.35, 0.6008], ["Y", 0.1919, 0.4941, 0.3725], ["O", 0.4698, 0.992, 0.5986], ["Y", 0.9424, 0.0222, 0.1657], ["Si", 0.1169, 0.666, 0.5814], ["O", 0.0849, 0.6374, 0.444], ["Y", 0.8612, 0.2143, 0.7087], ["O", 0.3516, 0.5775, 0.4565], ["Y", 0.4635, 0.4239, 0.467], ["O", 0.2663, 0.937, 0.1434], ["O", 0.9271, 0.4222, 0.7362], ["O", 0.0884, 0.459, 0.2054], ["Y", 0.0644, 0.544, 0.8204], ["O", 0.2102, 0.9562, 0.3758], ["O", 0.9674, 0.3928, 0.9887], ["Y", 0.9182, 0.3433, 0.1773], ["O", 0.5346, 0.7864, 0.3755], ["O", 0.4736, 0.8145, 0.126], ["O", 0.6774, 0.9492, 0.0416], ["O", 0.8113, 0.6326, 0.4207], ["Y", 0.2801, 0.771, 0.7887], ["O", 0.5031, 0.4656, 0.6546], ["O", 0.5828, 0.537, 0.3734], ["Si", 0.2462, 0.07, 0.0873], ["O", 0.7317, 0.0796, 0.6465], ["O", 0.9928, 0.6562, 0.648], ["Y", 0.3941, 0.3381, 0.165], ["O", 0.7321, 0.8414, 0.586], ["O", 0.0847, 0.8248, 0.2187], ["O", 0.0181, 0.2006, 0.2944], ["Y", 0.7645, 0.7789, 0.0197], ["O", 0.7452, 0.2671, 0.8514], ["O", 0.8237, 0.9131, 0.2821], ["Y", 0.3794, 0.7762, 0.4834], ["O", 0.3223, 0.079, 0.9694]]}, "run_times": ["r²SCAN and HSE06 on the channel's crystal in our DFT code (4 atoms): 11 s on 16 vCPUs (Intel Xeon).", "melt, quench and vibrations of the glass with PET-MAD, 6 runs (104 atoms): 2,905 to 3,006 s each on 4 vCPUs (AMD EPYC).", "r²SCAN relaxation of the glass in our DFT code, 6 runs (104 atoms): 149 to 583 s each on 16 vCPUs (AMD EPYC, Intel Xeon).", "levels of the glass in our DFT code, once with HSE06 and twice with dielectric-dependent PBE0, 6 runs (104 atoms): 224 to 432 s each on 16 vCPUs (AMD EPYC, Intel Xeon).", "melt and quench of the insulator on the channel with PET-MAD, 10 runs (281 atoms): 1,035 to 2,093 s each on 16 vCPUs (AMD EPYC).", "r²SCAN relaxation of the stack in our DFT code, 10 runs (371 atoms): 319 to 1,442 s each on 16 vCPUs (AMD EPYC, Intel Xeon)."]}